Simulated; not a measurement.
{"material": "amorphous SiO₂/largely crystalline HfO₂ with an oxide layer of 50% Ba and 50% La, at 3.6×10¹⁴ cations/cm²", "family": "thinner and thicker dipole layers between amorphous silica and largely crystalline hafnia", "design": {"dopant": "La", "codopant": "Ba", "share": 50, "cations": 4}, "added_cations_1e14_per_cm2": {"Ba": 1.81, "La": 1.81}, "method": "Learned potentials made this structure. NEP89 quenched the two films, and PET-MAD relaxed them, and then, with every mass set to 25 u, melted the middle of the stack at 5000 K, held it at 3200 K for 4.5 ps, cooled it to 1400 K in 9 ps and then to 100 K, and relaxed it. r²SCAN at 500 eV (PAW, Γ point, dipole correction) then relaxed it for up to 12 steps, towards 0.12 eV/Å. Atoms tagged 0 stayed where the potentials put them, and those tagged 2 moved as one body. The undoped stacks' and crystalline oxides' values were calculated beforehand in the DFT code, with the same PAW files. A threshold shift is the vacuum step of a blank, which is the same stack with a layer of HfO₂, less this stack's. The blank's layer has as many cations as this one. What HSE06 adds to the blank is taken from a blank with eight. No cell was tested for whether bonds still join the silica to the hafnia.", "check_against_measurements": "At this dose the method failed its check. With La, Al and Y, mean shifts from the blank were 0.165 V off, where predicting no shift gives 0.166, though the three came out in the measured order. From the stack with no layer, which wasn't the check's zero, they were 0.05 V off. The measured values were interpolated or scaled from other doses, and the other elements and quantities are unchecked at this one. No measured shift was compared for Ba. Measured with La alone, in other stacks: −55 mV for each 10¹⁴/cm² (Suarez-Segovia et al., IEEE Electron Device Letters), and −0.35 V from a cap of unknown dose (Sato et al., VLSI Symposium 2008).", "limits": "There is no silicon channel, gate metal or fixed charge, and the layer was put at the interface by hand. The potentials have no explicit long-range electrostatics. PET-MAD's energies favour large dipoles more than r²SCAN's do, so it probably exaggerates differences between layers. The slab's free faces can set its gap. The melt's height is fixed by an assumed volume for each oxide, which the added thickness mostly repeats.", "note": "This is one small glass. Its step scatters from glass to glass by 0.6 to 1.2 V, depending on the layer, so only the mean of many is a prediction. A state's shares are as the DFT code divides it among the atoms, and another division would give other shares.", "zero_of_the_shifts": "The blank only adds HfO₂ to HfO₂, which should shift nothing, yet its vacuum step lies 0.21 ± 0.05 V from that of the stack with no layer, for an unknown cause. So the zero of these shifts is unsure by about that much, and those from the blank were mostly more negative than the measured ones.", "threshold_shift_of_all_cells_V": {"mean": -0.642, "standard_error": 0.069, "cells": 128, "mean_from_the_stack_with_no_layer": -0.429}, "r2SCAN": {"vacuum_step_hafnia_less_silica_eV": -0.442, "slab_gap_eV": 4.398, "highest_filled_state_shares": {"O": 0.95, "Si": 0.0, "Hf": 0.05, "La": 0.0, "Ba": 0.0}, "lowest_empty_state_shares": {"O": 0.54, "Si": 0.07, "Hf": 0.31, "La": 0.05, "Ba": 0.04}, "threshold_shift_V": -1.157, "largest_force_left_eV_per_angstrom": 0.115, "dopants": {"Ba": {"effective_coordination_number": 5.47, "oxygen_bond_angstrom": 2.746, "share_of_its_oxygens_on_Si": 0.5, "share_of_its_oxygens_on_Hf": 0.67}, "La": {"effective_coordination_number": 5.4, "oxygen_bond_angstrom": 2.376, "share_of_its_oxygens_on_Si": 0.27, "share_of_its_oxygens_on_Hf": 0.82}}, "Si_O_Si_bridges": 45, "oxygens_on_one_Si": 6, "O_O_bonds": 0}, "structure_from_the_learned_potentials": {"cell_angstrom": [10.5, 10.5, 28.0], "elements": "O O Si O O Si O Si Si O O O Si O O O O O O O O O O Si O O O O O Si Si O Si Si O O O O Si O O O O Si Si O Si Si Si O O Si Si O Si O O O Si O O O Si O Si O O Si O O O Si O O Hf O O O Hf O Hf O O O O O O Hf O O Hf O O O O O Hf O Hf O Hf O Hf O Hf Hf O Hf Hf Hf O Hf O O Hf O O Hf O Hf O Hf O O O O O O O O Hf Hf O Hf O O O O Hf O Hf O O O O O La Ba O Ba La O O", "tags": "101110010000011110111100011001100101111000100010100000101101001000011010121221211211122112111121122211222212222121212122112212211112111222211212111111111", "positions_angstrom": [[6.707, 7.448, 11.149], [4.267, 9.809, 8.664], [1.981, 0.979, 11.613], [10.363, 2.926, 13.342], [0.385, 1.371, 11.361], [1.011, 0.326, 6.617], [6.202, 9.382, 6.743], [7.145, 0.112, 11.925], [4.406, 6.244, 7.085], [1.91, 1.123, 5.515], [3.037, 5.492, 7.476], [6.726, 3.792, 5.056], [10.164, 8.204, 6.504], [1.08, 6.332, 9.852], [7.601, 0.856, 13.26], [2.116, 9.991, 12.352], [8.548, 2.895, 11.467], [7.624, 4.59, 7.474], [2.211, 8.804, 10.104], [5.885, 9.681, 12.294], [2.6, 2.02, 12.629], [2.718, 0.853, 10.166], [8.337, 10.475, 7.734], [10.288, 6.881, 9.045], [7.386, 8.302, 8.782], [2.076, 3.941, 9.249], [8.174, 9.622, 11.071], [5.408, 3.419, 7.337], [9.9, 5.67, 8.039], [2.604, 8.56, 11.685], [5.636, 8.07, 12.24], [10.489, 1.35, 7.322], [3.357, 1.663, 6.042], [1.479, 4.872, 10.409], [8.288, 2.269, 6.402], [0.221, 4.053, 10.969], [2.552, 5.11, 11.621], [0.553, 5.497, 13.352], [7.884, 8.182, 10.32], [9.252, 4.658, 5.552], [2.946, 2.609, 7.323], [0.332, 9.541, 5.891], [4.131, 8.064, 11.628], [2.288, 4.052, 7.651], [7.985, 3.82, 6.084], [8.599, 2.178, 9.038], [7.583, 2.497, 10.243], [4.647, 9.438, 7.123], [2.751, 10.05, 9.191], [0.233, 6.815, 5.869], [1.908, 10.267, 7.841], [6.268, 4.406, 8.327], [8.918, 1.454, 7.64], [4.84, 5.424, 5.72], [10.139, 2.771, 11.742], [10.433, 8.205, 8.118], [1.922, 7.458, 12.65], [6.547, 3.713, 9.786], [7.622, 9.087, 7.397], [9.21, 7.241, 10.214], [4.16, 0.255, 6.27], [5.475, 5.844, 8.294], [10.42, 4.307, 14.229], [4.175, 7.852, 6.876], [10.364, 5.351, 6.507], [8.543, 8.26, 6.344], [1.026, 4.237, 6.65], [2.095, 5.885, 13.03], [3.187, 6.238, 17.02], [4.233, 2.712, 5.126], [6.665, 1.29, 10.819], [5.255, 3.833, 5.741], [5.836, 6.466, 17.002], [6.68, 0.809, 22.884], [6.491, 2.59, 18.789], [6.683, 4.308, 22.894], [1.429, 0.807, 22.885], [3.079, 9.426, 16.929], [2.724, 9.549, 22.516], [8.52, 6.465, 18.42], [6.678, 5.893, 18.73], [9.45, 2.557, 21.125], [5.4, 0.818, 19.295], [0.419, 7.856, 19.209], [5.442, 4.3, 19.346], [9.122, 7.809, 22.937], [6.728, 6.055, 20.932], [2.823, 4.395, 16.076], [5.927, 1.99, 16.984], [6.725, 9.559, 20.927], [1.755, 6.121, 18.729], [0.25, 2.221, 17.337], [2.774, 0.952, 18.415], [5.709, 7.836, 19.225], [6.729, 2.565, 20.93], [0.989, 3.956, 15.418], [6.802, 1.69, 14.992], [1.477, 6.053, 20.932], [2.727, 2.553, 22.518], [6.681, 7.81, 22.886], [6.71, 9.769, 18.85], [7.485, 4.109, 17.908], [7.976, 9.555, 22.511], [4.197, 9.551, 21.125], [0.063, 0.807, 21.411], [7.977, 2.555, 22.515], [9.014, 4.57, 14.894], [7.977, 6.056, 22.517], [2.726, 6.05, 22.52], [0.062, 7.806, 21.411], [3.87, 7.803, 22.942], [4.332, 0.734, 16.817], [3.875, 4.301, 22.944], [8.702, 7.255, 15.722], [5.311, 7.803, 21.414], [0.537, 6.235, 17.179], [4.199, 6.053, 21.132], [9.434, 0.616, 17.631], [1.429, 7.802, 22.887], [0.066, 4.306, 21.415], [3.28, 2.465, 16.024], [1.726, 9.569, 18.654], [9.121, 0.803, 22.936], [9.448, 9.557, 21.119], [5.792, 7.222, 13.568], [3.869, 0.798, 22.938], [1.479, 2.563, 20.931], [2.951, 7.857, 19.013], [0.336, 4.333, 19.326], [5.585, 9.551, 17.232], [4.324, 7.865, 17.52], [5.316, 4.305, 21.419], [3.104, 5.301, 14.154], [1.546, 2.48, 18.838], [0.336, 9.624, 17.108], [4.202, 2.555, 21.131], [1.475, 9.554, 20.928], [9.125, 4.304, 22.938], [5.311, 0.803, 21.412], [8.4, 9.3, 17.948], [9.615, 7.76, 17.335], [1.432, 4.306, 22.893], [8.548, 1.32, 16.009], [9.449, 6.056, 21.128], [2.481, 4.127, 18.09], [5.073, 0.668, 14.976], [9.623, 4.351, 17.258], [4.662, 3.387, 12.485], [0.323, 0.673, 19.322], [1.317, 1.079, 14.869], [7.015, 5.935, 14.992], [6.306, 3.497, 14.409], [7.944, 1.125, 18.88]]}, "structure_after_r2SCAN": {"cell_angstrom": [10.5, 10.5, 28.0], "elements": "O O Si O O Si O Si Si O O O Si O O O O O O O O O O Si O O O O O Si Si O Si Si O O O O Si O O O O Si Si O Si Si Si O O Si Si O Si O O O Si O O O Si O Si O O Si O O O Si O O Hf O O O Hf O Hf O O O O O O Hf O O Hf O O O O O Hf O Hf O Hf O Hf O Hf Hf O Hf Hf Hf O Hf O O Hf O O Hf O Hf O Hf O O O O O O O O Hf Hf O Hf O O O O Hf O Hf O O O O O La Ba O Ba La O O", "tags": "101110010000011110111100011001100101111000100010100000101101001000011010121221211211122112111121122211222212222121212122112212211112111222211212111111111", "positions_angstrom": [[6.716, 7.49, 11.161], [4.267, 9.809, 8.664], [1.979, 1.054, 11.602], [10.358, 3.042, 13.343], [0.369, 1.42, 11.375], [1.011, 0.326, 6.617], [6.202, 9.382, 6.743], [7.2, 0.15, 11.927], [4.406, 6.244, 7.085], [1.91, 1.123, 5.515], [3.037, 5.492, 7.476], [6.726, 3.792, 5.056], [10.164, 8.204, 6.504], [1.1, 6.352, 9.821], [7.694, 0.924, 13.228], [2.165, 10.079, 12.342], [8.558, 2.968, 11.451], [7.624, 4.59, 7.474], [2.191, 8.857, 10.097], [5.947, 9.73, 12.333], [2.583, 2.128, 12.589], [2.697, 0.907, 10.139], [8.337, 10.475, 7.734], [10.288, 6.881, 9.045], [7.386, 8.302, 8.782], [2.101, 3.952, 9.249], [8.203, 9.645, 11.053], [5.408, 3.419, 7.337], [9.9, 5.67, 8.039], [2.627, 8.654, 11.667], [5.639, 8.138, 12.229], [10.489, 1.35, 7.322], [3.357, 1.663, 6.042], [1.5, 4.9, 10.396], [8.288, 2.269, 6.402], [0.234, 4.093, 10.943], [2.577, 5.17, 11.591], [0.573, 5.596, 13.285], [7.896, 8.203, 10.322], [9.252, 4.658, 5.552], [2.946, 2.609, 7.323], [0.332, 9.541, 5.891], [4.158, 8.179, 11.566], [2.288, 4.052, 7.651], [7.985, 3.82, 6.084], [8.599, 2.178, 9.038], [7.596, 2.522, 10.248], [4.647, 9.438, 7.123], [2.752, 10.087, 9.193], [0.233, 6.815, 5.869], [1.908, 10.267, 7.841], [6.268, 4.406, 8.327], [8.918, 1.454, 7.64], [4.84, 5.424, 5.72], [10.145, 2.832, 11.747], [10.433, 8.205, 8.118], [1.951, 7.541, 12.61], [6.55, 3.725, 9.781], [7.622, 9.087, 7.397], [9.209, 7.241, 10.212], [4.16, 0.255, 6.27], [5.475, 5.844, 8.294], [10.457, 4.434, 14.207], [4.175, 7.852, 6.876], [10.364, 5.351, 6.507], [8.543, 8.26, 6.344], [1.026, 4.237, 6.65], [2.116, 5.977, 12.977], [3.286, 6.456, 16.987], [4.233, 2.712, 5.126], [6.697, 1.302, 10.81], [5.255, 3.833, 5.741], [5.938, 6.701, 16.962], [6.784, 1.048, 22.846], [6.567, 2.823, 18.744], [6.787, 4.547, 22.856], [1.533, 1.046, 22.847], [3.169, 9.658, 16.879], [2.828, 9.788, 22.478], [8.616, 6.68, 18.359], [6.772, 6.127, 18.693], [9.554, 2.795, 21.087], [5.479, 1.058, 19.248], [0.522, 8.093, 19.158], [5.532, 4.535, 19.308], [9.225, 8.047, 22.899], [6.832, 6.294, 20.894], [2.869, 4.61, 16.048], [6.051, 2.173, 16.928], [6.829, 9.797, 20.889], [1.849, 6.357, 18.691], [0.311, 2.455, 17.329], [2.85, 1.206, 18.312], [5.798, 8.07, 19.179], [6.833, 2.804, 20.892], [1.043, 4.109, 15.378], [6.931, 1.844, 14.953], [1.581, 6.292, 20.894], [2.831, 2.791, 22.48], [6.785, 8.049, 22.848], [6.79, 10.005, 18.813], [7.548, 4.344, 17.849], [8.08, 9.794, 22.473], [4.301, 9.79, 21.087], [0.167, 1.045, 21.373], [8.081, 2.793, 22.477], [9.074, 4.748, 14.892], [8.081, 6.294, 22.48], [2.829, 6.289, 22.482], [0.166, 8.044, 21.374], [3.974, 8.041, 22.904], [4.431, 0.954, 16.747], [3.979, 4.54, 22.906], [8.814, 7.523, 15.655], [5.415, 8.042, 21.377], [0.638, 6.463, 17.131], [4.303, 6.292, 21.094], [9.514, 0.828, 17.626], [1.532, 8.041, 22.85], [0.17, 4.545, 21.377], [3.393, 2.718, 15.941], [1.824, 9.801, 18.607], [9.225, 1.042, 22.898], [9.552, 9.796, 21.081], [5.726, 7.274, 13.553], [3.973, 1.036, 22.9], [1.583, 2.801, 20.893], [3.048, 8.096, 18.966], [0.446, 4.575, 19.29], [5.688, 9.783, 17.183], [4.415, 8.094, 17.474], [5.42, 4.544, 21.381], [3.133, 5.446, 14.109], [1.626, 2.711, 18.811], [0.429, 9.852, 17.068], [4.305, 2.794, 21.093], [1.579, 9.792, 20.89], [9.228, 4.543, 22.9], [5.414, 1.042, 21.374], [8.504, 9.515, 17.97], [9.708, 7.99, 17.291], [1.536, 4.544, 22.855], [8.681, 1.468, 15.955], [9.553, 6.294, 21.09], [2.56, 4.343, 18.045], [5.161, 0.893, 14.901], [9.709, 4.582, 17.256], [4.665, 3.488, 12.622], [0.429, 0.898, 19.286], [1.342, 1.267, 14.936], [7.13, 6.16, 14.974], [6.458, 3.641, 14.356], [8.019, 1.366, 18.837]]}, "run_times": ["melt and quench of 2 cells with the learned potential PET-MAD, 64 runs (153 atoms): 1,863 to 4,908 s each on 4 vCPUs (AMD EPYC, Intel Xeon).", "r²SCAN relaxation, 128 runs (153 atoms): 119 to 816 s each on 16 vCPUs (AMD EPYC, Intel Xeon).", "HSE06 single point, 4 runs (153 atoms): 329 to 444 s each on 16 vCPUs (AMD EPYC)."]}